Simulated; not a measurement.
{"formula": "RbVO(PO4)", "space_group": "P2_12_12_1", "property": "effective masses", "method": {"name": "r²SCAN+U without spin–orbit coupling or phonons, as the bare bands' conductivity masses, averaged over each edge's carriers at 300 K", "program": "The DFT code and BoltzTraP2 26.3.1"}, "notes": ["A carrier's mass is the harmonic mean over directions.", "The distance to the next band is the least at one k-point, among the states within 0.1 eV of the edge.", "A density-of-states mass is that of one band with both spins which would hold as many carriers.", "The moments are held in their order, which a real crystal may have lost at 300 K. Another order, even of nearly the same energy, can halve or double a heavy mass.", "Values are capped at 50 mₑ. A heavier mass is only rough, and the interpolation's noise can make it far too light.", "These masses can depend strongly on the U, and with the same U two codes differed by a quarter in one of our tests. Real carriers in such a crystal may hop as small polarons, which are left out.", "Coordinates of k are in the reciprocal axes of the conventional cell.", "The remaining notes are on the crystal's structure and ground state.", "A real form can lie above another if it is made at high pressure or temperature. DFT can also misrank two forms, as r²SCAN puts rutile above anatase, and hcp Co above bcc.", "r²SCAN+U can choose the wrong magnetic order, or give one to a crystal that really has none.", "A U can give moments to a compound with one d electron that really has none, as it does the metal SrVO₃, and VO₂, whose ions really pair."], "caution": "Some of these results are doubtful; see the notes after them.", "structure": {"cell": {"a": 7.622, "b": 7.925, "c": 8.335}, "sites": [["Rb", "4a", 0.1204, 0.045, 0.2725], ["V", "4a", 0.1119, 0.4625, 0.621], ["P", "4a", 0.1249, 0.3197, 0.9036], ["O", "4a", 0.0203, 0.93, 0.6752], ["O", "4a", 0.0619, 0.1405, 0.9352], ["O", "4a", 0.0682, 0.3318, 0.4811], ["O", "4a", 0.1886, 0.3933, 0.0639], ["O", "4a", 0.232, 0.669, 0.272]], "relaxed_in": "r²SCAN+U (U = 1 eV on V)", "starting_structure": "a measured one from the Crystallography Open Database"}, "values": {"electron_mass_mₑ": 17, "electron_masses_by_direction_mₑ": {"along b": 13, "along c": 18, "along a": 21}, "electron_density_of_states_mass_mₑ": 7.0, "effective_density_of_conduction_states_at_300_K_per_cm3": 4.7e+20, "conduction_bottom_at": "Γ", "distance_to_the_next_conduction_band_of_its_spin_eV": 0.0, "distance_to_the_conduction_bottom_of_the_other_spin_eV": 0.67, "hole_mass_mₑ": 48, "hole_masses_by_direction_mₑ": {"along b": 22, "along c": "over 50", "along a": "over 50"}, "hole_density_of_states_mass_mₑ": 16, "effective_density_of_valence_states_at_300_K_per_cm3": 1.6e+21, "valence_top_at": "zone-boundary point k = (0.5, 0, 0)", "distance_to_the_next_valence_band_of_its_spin_eV": 0.0, "distance_to_the_valence_top_of_the_other_spin_eV": 1.78}, "ground_state": {"method": "r²SCAN+U", "program": "dft", "energy_above_hull_meV_per_atom": 22, "magnetic_order": "ferromagnetic", "kind_of_order_is_decided_in_this_method": false}, "notes_on_the_results": {"notes": ["The valence band comes within 0.02 eV of its top at Γ too.", "Holes, whose edge lies at the zone-boundary point k = (0.5, 0, 0): 22.4 mₑ along b, 110 along c and 110 along a, with a harmonic mean of 47.8. Their band comes within 0.02 eV of that edge at Γ, where the gap counts as direct. Their density-of-states mass, that of one band with both spins which would hold as many carriers as all their valleys do, is 15.7 mₑ. Two bands of one spin meet at the edge. The other spin's edge lies about 1.78 eV lower.", "The remaining notes are on the crystal's structure and ground state.", "The crystal lies 22 meV per atom above another structure of this formula, one built by analogy with a form of RbTiPO₅, in space group Pna2_1.", "The magnetic order is undecided, since the lowest states are too close to rank with confidence.", "The gap depends on the order: in r²SCAN+U and on the same k-points, another state, with opposed spins and no net moment, has a gap that is 0.08 eV wider."], "on_the_method": {"known_error": "We have no test on magnets or on bands as narrow as its electrons' and holes', whose masses depend strongly on the functional and the U, and whose real carriers often hop as small polarons."}}, "run_times": {"this_property": ["r²SCAN+U single point with band energies, 5 runs (32 atoms, 96 k-points, spin-polarised): from 53 s (bands at 1 k-point) to 4.3 min (bands at 320 k-points) on 16 vCPUs (AMD EPYC), summing to 12 min.", "BoltzTraP2, band interpolation and Boltzmann transport (32 atoms, 12 bands, 76 irreducible k-points): 4 s on 4 vCPUs (Intel Xeon).", "Together these used 3.3 vCPU-hours."]}}